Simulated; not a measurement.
{"formula": "Ca2Bi4Sb", "space_group": "I4/mmm", "property": "electric field gradients and quadrupole couplings", "method": {"name": "r²SCAN+rVV10", "program": "dft", "known_error": "In our tests on 74 crystals, 83 quadrupole couplings of various elements lay typically 10% from the measured ones, and within 25% four times in five, though small ones can be far off."}, "notes": ["The gradients are for atoms at rest. Vzz is the tensor's principal value of largest size. A coupling is the size of eQVzz/h, for the isotope's tabulated quadrupole moment Q (Stone, IAEA, INDC(NDS)-0833, 2021, and for Bi arXiv:2503.19488). The gradients are calculated with harder PAW data than usual, which can change the gradients at elements other than Bi by about a tenth.", "Spin–orbit coupling is left out, which can move the gradients at and beside Bi and Sb. In our tests it moved some heavy elements' by next to nothing, and Bi's in Bi₂Se₃ by over half."], "caution": "Some of these results are doubtful; see the notes after them.", "structure": {"cell": {"a": 6.769, "c": 9.701}, "sites": [["Ca", "4c", 0, 0.5, 0], ["Bi", "8f", 0.25, 0.25, 0.25], ["Sb", "2a", 0, 0, 0]], "relaxed_in": "r²SCAN+rVV10", "starting_structure": "a calculated one from the Alexandria database"}, "values": {"sites": {"Ca": {"Vzz_1e21_V_per_m2": 0.99, "asymmetry": 0.2, "isotope": "43Ca", "quadrupole_coupling_size_MHz": 0.978, "highest_NQR_line_MHz": 0.209}, "Bi": {"Vzz_1e21_V_per_m2": 68.7, "asymmetry": 0.94, "Vzz_axis": "at 47° to its shortest bond (to Bi)", "isotope": "209Bi", "quadrupole_coupling_size_MHz": 701, "highest_NQR_line_MHz": 108}, "Sb": {"Vzz_1e21_V_per_m2": 15.3, "asymmetry": 0.0, "isotope": "121Sb", "quadrupole_coupling_size_MHz": 201, "highest_NQR_line_MHz": 60.4}}}, "ground_state": {"method": "r²SCAN+rVV10", "program": "dft", "energy_above_hull_meV_per_atom": 129, "magnetic_order": "none"}, "notes_on_the_results": {"notes": ["By Löwdin's projections, Bi's p orbital along the axis of Vzz holds 0.91 electrons, and the two across it 1.24 each on average. These counts move charge from anions to cations, so they compare only between sites with like neighbours, and to about 0.03 electron. In our tests such counts followed large changes of a gradient, but not always those of about 10%.", "At Ca and Sb, a coarser mesh of k-points may change the gradient by up to a quarter, or by 0.04 × 10²¹ V/m² where it is small.", "Where the asymmetry is near 1, Vzz's sign and axis say little.", "The remaining notes are on the crystal's structure and ground state.", "The crystal's relaxation began in space group Fmmm with 7 atoms in the primitive cell, and ended within 0.03 Å of the higher symmetry of space group I4/mmm."]}, "run_times": {"this_property": ["r²SCAN+rVV10 single point with electric field gradients, 2 runs (7 atoms, 800 eV cutoff): 32 s (12×12×12 k-mesh) and 83 s (10×10×10 k-mesh) on 16 vCPUs.", "r²SCAN+rVV10 single point (7 atoms, 432 k-points): 54 s on 4 vCPUs (Intel Xeon).", "Together these used 34 vCPU-minutes."]}}